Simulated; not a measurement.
{"formula": "Ca3Fe6Sn2O16", "space_group": "Pm", "property": "effective masses", "method": {"name": "r²SCAN+U without spin–orbit coupling or phonons, as the bare bands' conductivity masses, averaged over each edge's carriers at 300 K", "program": "The DFT code and BoltzTraP2 26.3.1", "known_error": "We have no test on magnets, whose masses depend strongly on the functional and the U."}, "notes": ["A carrier's mass is the harmonic mean over directions.", "The distance to the next band is the least at one k-point, among the states within 0.1 eV of the edge.", "A density-of-states mass is that of one band with both spins which would hold as many carriers.", "The moments are held in their order, which a real crystal may have lost at 300 K. Another order, even of nearly the same energy, can halve or double a heavy mass.", "Values are capped at 50 mₑ. A heavier mass is only rough, and the interpolation's noise can make it far too light.", "These masses can depend strongly on the U, and with the same U two codes differed by a quarter in one of our tests. Real carriers in such a crystal may hop as small polarons, which are left out.", "Coordinates of k are in the reciprocal axes of the conventional cell.", "The remaining notes are on the crystal's structure and ground state.", "In our tests on oxides, the gap in r²SCAN with a U missed measured ones by 0.5 eV on average, and was about as often too wide as too narrow.", "r²SCAN+U can choose the wrong magnetic order, or give one to a crystal that really has none."], "values": {"electron_mass_mₑ": 2.8, "electron_masses_by_direction_mₑ": {"along b": 0.95, "along a": "over 50", "along c": "over 50"}, "electron_density_of_states_mass_mₑ": 3.8, "effective_density_of_conduction_states_at_300_K_per_cm3": 1.8e+20, "conduction_bottom_at": "zone-boundary point k = (0.5, 0, 0)", "distance_to_the_next_conduction_band_of_its_spin_eV": 0.11, "distance_to_the_conduction_bottom_of_the_other_spin_eV": 0.16, "hole_mass_mₑ": 2.4, "hole_masses_by_direction_mₑ": {"along b": 0.82, "along c": "over 50", "along a": "over 50"}, "hole_density_of_states_mass_mₑ": 3.5, "effective_density_of_valence_states_at_300_K_per_cm3": 1.7e+20, "valence_top_at": "zone-boundary point k = (0.5, 0, −0.5)", "distance_to_the_next_valence_band_of_its_spin_eV": 0.23, "distance_to_the_valence_top_of_the_other_spin_eV": 0.41}, "structure": {"cell": {"a": 9.263, "b": 3.077, "c": 10.834, "beta": 90.41}, "sites": [["Ca", "1a", 0, 0, 0], ["Ca", "1a", 0.4966, 0, 0.8161], ["Ca", "1b", 0.5069, 0.5, 0.3109], ["Fe", "1a", 0.3171, 0, 0.0444], ["Fe", "1a", 0.8176, 0, 0.7702], ["Fe", "1b", 0.1576, 0.5, 0.7624], ["Fe", "1b", 0.1839, 0.5, 0.2657], ["Fe", "1b", 0.6661, 0.5, 0.0474], ["Fe", "1b", 0.6969, 0.5, 0.5532], ["Sn", "1a", 0.3267, 0, 0.5524], ["Sn", "1a", 0.8391, 0, 0.267], ["O", "1a", 0.0527, 0, 0.2945], ["O", "1a", 0.1387, 0, 0.6463], ["O", "1a", 0.2293, 0, 0.8769], ["O", "1a", 0.3358, 0, 0.2287], ["O", "1a", 0.5417, 0, 0.4912], ["O", "1a", 0.6356, 0, 0.1822], ["O", "1a", 0.728, 0, 0.9443], ["O", "1a", 0.8161, 0, 0.5941], ["O", "1b", 0.172, 0.5, 0.0807], ["O", "1b", 0.2853, 0.5, 0.4332], ["O", "1b", 0.3757, 0.5, 0.6804], ["O", "1b", 0.4609, 0.5, 0.9954], ["O", "1b", 0.6669, 0.5, 0.7401], ["O", "1b", 0.7678, 0.5, 0.3732], ["O", "1b", 0.8703, 0.5, 0.1334], ["O", "1b", 0.9567, 0.5, 0.8283]], "relaxed_in": "r²SCAN+U (U = 2.5 eV on Fe)", "starting_structure": "a calculated one from the Materials Project"}, "ground_state": {"method": "r²SCAN+U", "program": "dft", "energy_above_hull_meV_per_atom": 68, "magnetic_order": "ferrimagnetic"}, "notes_on_the_results": {"notes": ["The conduction band comes within 0.02 eV of its bottom at the zone-boundary point k = (0.5, 0, −0.5) too.", "Electrons, whose edge lies at the zone-boundary point k = (0.5, 0, 0): 0.95 mₑ along b, 420 along a and 600 along c, with a harmonic mean of 2.84. Their band comes within 0.02 eV of that edge at the zone-boundary point k = (0.5, 0, −0.5), where the gap counts as direct. Their density-of-states mass, that of one band with both spins which would hold as many carriers as all their valleys do, is 3.76 mₑ. At the edge's own wavevector, the next band of its spin lies 0.15 eV higher. Among the states within 0.1 eV of the edge, that vertical distance falls to about 0.11 eV. The other spin's edge lies about 0.16 eV higher.", "Holes, whose edge lies at the zone-boundary point k = (0.5, 0, −0.5): 0.82 mₑ along b, 150 along c and 3300 along a, with a harmonic mean of 2.45. Their density-of-states mass, that of one band with both spins which would hold as many carriers as all their valleys do, is 3.52 mₑ. At the edge's own wavevector, the next band of its spin lies 0.30 eV lower. Among the states within 0.1 eV of the edge, that vertical distance falls to about 0.23 eV. The other spin's edge lies about 0.41 eV lower."]}, "run_times": {"this_property": ["r²SCAN+U single point with band energies, 5 runs (27 atoms, 128 k-points, spin-polarised): from 58 s (bands at 52 k-points) to 3.9 min (bands at 320 k-points) on 16 vCPUs (AMD EPYC), summing to 13 min.", "BoltzTraP2, band interpolation and Boltzmann transport (27 atoms, 9 bands, 420 irreducible k-points): 7 s on 4 vCPUs (AMD EPYC).", "Together these used 3.5 vCPU-hours."]}}